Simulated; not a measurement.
{"material": "amorphous SiO₂/largely crystalline HfO₂ with an oxide layer of Ti, at 10.9×10¹⁴ cations/cm²", "family": "thinner and thicker dipole layers between amorphous silica and largely crystalline hafnia", "design": {"dopant": "Ti", "codopant": null, "share": 50, "cations": 12}, "added_cations_1e14_per_cm2": {"Ti": 10.88}, "method": "Learned potentials made this structure. NEP89 quenched the two films, and PET-MAD relaxed them, and then, with every mass set to 25 u, melted the middle of the stack at 5000 K, held it at 3200 K for 4.5 ps, cooled it to 1400 K in 9 ps and then to 100 K, and relaxed it. r²SCAN at 500 eV (PAW, Γ point, dipole correction) then relaxed it for up to 12 steps, towards 0.12 eV/Å. Atoms tagged 0 stayed where the potentials put them, and those tagged 2 moved as one body. The undoped stacks' and crystalline oxides' values were calculated beforehand in the DFT code, with the same PAW files. A threshold shift is the vacuum step of a blank, which is the same stack with a layer of HfO₂, less this stack's. The blank's layer has as many cations as this one. What HSE06 adds to the blank is taken from a blank with eight. No cell was tested for whether bonds still join the silica to the hafnia.", "check_against_measurements": "At this dose the method failed its check. With La, Al and Y, mean shifts from the blank were 0.37 V off, where predicting no shift gives 0.29, though the three came out in the measured order. From the stack with no layer, which wasn't the check's zero, they were 0.20 V off. The measured values were interpolated or scaled from other doses, and the other elements and quantities are unchecked at this one. Measured with Ti alone, in other stacks: about +0.25 V for 1 nm of its oxide (Maeng et al., Applied Physics Letters 96, 082905, 2010).", "limits": "There is no silicon channel, gate metal or fixed charge, and the layer was put at the interface by hand. The potentials have no explicit long-range electrostatics. PET-MAD's energies favour large dipoles more than r²SCAN's do, so it probably exaggerates differences between layers. The slab's free faces can set its gap. The melt's height is fixed by an assumed volume for each oxide, which the added thickness mostly repeats.", "note": "This is one small glass. Its step scatters from glass to glass by 0.6 to 1.2 V, depending on the layer, so only the mean of many is a prediction. A state's shares are as the DFT code divides it among the atoms, and another division would give other shares.", "zero_of_the_shifts": "The blank only adds HfO₂ to HfO₂, which should shift nothing, yet its vacuum step lies 0.41 ± 0.05 V from that of the stack with no layer, for an unknown cause. So the zero of these shifts is unsure by about that much, and those from the blank were mostly more negative than the measured ones. This layer's mean shift is negative from the blank and positive from the stack with no layer, so the calculation doesn't show which way it moves a threshold.", "threshold_shift_of_all_cells_V": {"mean": -0.198, "standard_error": 0.073, "cells": 126, "mean_from_the_stack_with_no_layer": 0.211}, "r2SCAN": {"vacuum_step_hafnia_less_silica_eV": -1.937, "slab_gap_eV": 3.309, "highest_filled_state_shares": {"O": 0.95, "Si": 0.01, "Hf": 0.02, "Ti": 0.03}, "lowest_empty_state_shares": {"O": 0.19, "Si": 0.0, "Hf": 0.02, "Ti": 0.79}, "threshold_shift_V": -0.108, "largest_force_left_eV_per_angstrom": 0.103, "dopants": {"Ti": {"effective_coordination_number": 4.47, "oxygen_bond_angstrom": 1.875, "share_of_its_oxygens_on_Si": 0.32, "share_of_its_oxygens_on_Hf": 0.42}}, "Si_O_Si_bridges": 40, "oxygens_on_one_Si": 16, "O_O_bonds": 0}, "structure_from_the_learned_potentials": {"cell_angstrom": [10.5, 10.5, 30.0], "elements": "O O O O Si O O Si O O O Si O O Si O O Si O O O O O O O O O O Si O Si O Si O O Si O Si O O O O Si O Si O O Si O O Si Si Si O O Si O O O O O Si Si O Si Si O Si Si Si O O O O O O O O O O Hf Hf Hf Hf Hf O Hf O O Hf Hf O O O O O O O O Hf O O O Hf Hf O Hf O O Hf Hf O Hf O O Hf O O O O O O Hf O O Hf Hf Hf O O Hf Hf Hf O Hf O O O O O O O O O O O Ti O O Ti O O Ti Ti O O Ti O O O Ti O Ti Ti O Ti O Ti O O O O O O Ti O O Ti O O", "tags": "010000101011000010001100101101100111011101101010101010001111111000110110212121212221211122121222221122121221111222212111122112112111222211111221111111111111111111111111111111111111", "positions_angstrom": [[1.927, 1.31, 7.613], [7.294, 4.638, 15.106], [3.949, 4.829, 5.842], [0.362, 1.265, 5.492], [1.901, 1.433, 5.98], [4.692, 8.739, 5.357], [6.739, 6.756, 12.111], [2.369, 4.428, 5.972], [5.031, 8.33, 15.207], [0.579, 6.617, 7.415], [0.826, 2.095, 15.186], [5.752, 5.586, 11.597], [9.398, 4.539, 7.193], [5.057, 4.369, 8.042], [8.849, 8.543, 6.037], [2.846, 0.21, 5.465], [0.508, 9.3, 11.988], [0.757, 1.27, 8.729], [10.086, 7.746, 5.316], [2.122, 8.178, 5.836], [1.245, 1.854, 12.287], [9.331, 6.339, 12.394], [7.41, 8.107, 5.404], [7.438, 3.297, 8.418], [5.319, 2.598, 9.842], [5.612, 6.641, 6.651], [4.925, 8.091, 9.698], [2.532, 8.428, 10.565], [5.364, 5.053, 6.611], [4.066, 6.348, 13.978], [4.812, 1.226, 10.464], [6.166, 9.104, 7.476], [8.04, 3.655, 6.941], [2.774, 3.799, 11.219], [9.987, 5.724, 9.247], [9.459, 7.335, 8.992], [9.86, 1.13, 7.925], [9.768, 9.479, 13.03], [3.207, 1.288, 10.634], [0.97, 2.531, 9.737], [2.357, 2.89, 5.418], [8.45, 8.781, 12.366], [8.229, 7.312, 11.719], [6.804, 4.389, 6.13], [2.059, 2.382, 10.987], [1.598, 4.3, 7.427], [4.334, 8.518, 12.45], [5.981, 8.136, 6.168], [3.855, 1.979, 13.687], [1.528, 5.65, 5.217], [4.016, 8.0, 13.965], [9.491, 1.085, 6.337], [6.08, 3.791, 9.161], [8.904, 10.156, 5.886], [3.611, 9.394, 7.663], [0.962, 7.053, 5.898], [9.904, 3.737, 13.229], [0.163, 8.182, 9.59], [8.252, 7.4, 10.088], [1.022, 0.008, 9.69], [6.397, 4.902, 10.293], [5.322, 1.369, 13.437], [3.971, 7.874, 10.996], [8.875, 8.168, 7.611], [4.966, 9.235, 8.554], [0.256, 5.11, 7.931], [4.243, 6.249, 11.227], [4.628, 1.329, 17.573], [3.306, 9.262, 6.064], [1.068, 9.118, 10.496], [5.2, 0.083, 9.406], [8.444, 2.309, 6.117], [2.512, 6.543, 24.721], [2.534, 0.276, 21.164], [2.508, 1.294, 24.724], [0.486, 6.053, 14.903], [6.01, 8.983, 24.78], [9.491, 0.154, 21.056], [4.257, 1.333, 22.77], [7.876, 9.539, 15.318], [9.511, 5.172, 23.25], [4.26, 2.586, 24.354], [0.761, 7.835, 24.351], [9.444, 4.164, 19.371], [7.759, 7.836, 24.351], [6.017, 1.196, 16.685], [0.901, 6.566, 20.665], [7.672, 0.224, 19.236], [7.759, 1.336, 22.769], [0.76, 2.585, 24.352], [0.763, 1.415, 20.58], [2.511, 8.984, 24.783], [2.511, 8.349, 14.433], [0.762, 4.057, 22.964], [0.756, 1.334, 22.768], [2.511, 3.735, 24.781], [9.509, 6.54, 24.722], [7.757, 6.585, 22.767], [4.966, 7.541, 18.876], [2.828, 2.717, 15.206], [6.008, 6.542, 24.722], [9.51, 3.731, 24.775], [0.746, 0.027, 19.119], [2.513, 10.422, 23.255], [1.656, 8.877, 18.518], [6.01, 1.293, 24.724], [6.01, 5.172, 23.251], [6.627, 3.79, 17.301], [9.439, 5.634, 21.0], [7.55, 6.689, 20.668], [4.194, 1.411, 20.622], [7.76, 9.309, 22.964], [6.01, 10.422, 23.254], [9.511, 8.98, 24.775], [6.011, 3.734, 24.778], [7.766, 1.577, 20.7], [4.258, 6.583, 22.765], [4.511, 3.919, 15.504], [2.523, 7.735, 20.005], [5.843, 2.642, 20.76], [7.942, 8.284, 19.544], [4.26, 4.056, 22.964], [4.26, 7.834, 24.352], [5.913, 7.91, 21.039], [0.877, 5.138, 19.242], [7.761, 2.586, 24.352], [6.111, 9.293, 19.454], [6.004, 4.011, 19.233], [4.26, 9.307, 22.965], [2.573, 5.473, 21.198], [2.523, 4.035, 18.754], [4.248, 6.639, 20.578], [9.512, 10.422, 23.252], [0.764, 9.308, 22.965], [2.511, 5.171, 23.251], [7.76, 4.058, 22.963], [5.914, 0.129, 21.125], [9.681, 2.733, 20.9], [7.808, 2.998, 19.317], [10.498, 8.085, 19.688], [1.872, 3.689, 16.911], [9.51, 1.29, 24.724], [0.759, 6.583, 22.767], [4.449, 2.69, 18.519], [9.467, 0.56, 13.251], [1.612, 6.064, 12.247], [7.536, 5.536, 16.773], [2.436, 2.628, 20.197], [5.851, 6.212, 16.417], [0.168, 5.435, 13.229], [9.382, 9.709, 17.535], [0.133, 2.569, 18.549], [6.209, 9.87, 15.698], [4.511, 7.728, 17.079], [3.391, 1.307, 16.581], [3.059, 6.546, 16.633], [10.461, 2.061, 13.523], [9.453, 4.471, 17.275], [3.27, 9.02, 17.414], [6.003, 5.34, 21.02], [3.029, 5.013, 12.571], [10.199, 8.77, 14.436], [5.426, 5.158, 14.761], [10.438, 3.019, 16.791], [0.717, 8.078, 16.9], [9.304, 8.603, 16.054], [8.534, 7.023, 16.454], [7.123, 2.733, 15.786], [5.332, 4.597, 12.809], [2.166, 4.19, 13.889], [8.837, 2.291, 15.968], [6.02, 9.088, 17.378], [4.174, 5.107, 19.149], [5.571, 1.064, 11.867], [9.293, 9.621, 19.295], [6.521, 2.241, 14.134], [7.619, 5.524, 18.956], [1.705, 7.202, 15.62], [4.619, 0.298, 18.897], [5.396, 10.464, 14.196]]}, "structure_after_r2SCAN": {"cell_angstrom": [10.5, 10.5, 30.0], "elements": "O O O O Si O O Si O O O Si O O Si O O Si O O O O O O O O O O Si O Si O Si O O Si O Si O O O O Si O Si O O Si O O Si Si Si O O Si O O O O O Si Si O Si Si O Si Si Si O O O O O O O O O O Hf Hf Hf Hf Hf O Hf O O Hf Hf O O O O O O O O Hf O O O Hf Hf O Hf O O Hf Hf O Hf O O Hf O O O O O O Hf O O Hf Hf Hf O O Hf Hf Hf O Hf O O O O O O O O O O O Ti O O Ti O O Ti Ti O O Ti O O O Ti O Ti Ti O Ti O Ti O O O O O O Ti O O Ti O O", "tags": "010000101011000010001100101101100111011101101010101010001111111000110110212121212221211122121222221122121221111222212111122112112111222211111221111111111111111111111111111111111111", "positions_angstrom": [[1.927, 1.31, 7.613], [6.978, 4.665, 15.07], [3.949, 4.829, 5.842], [0.362, 1.265, 5.492], [1.901, 1.433, 5.98], [4.692, 8.739, 5.357], [6.592, 6.785, 12.051], [2.369, 4.428, 5.972], [4.745, 8.359, 15.122], [0.579, 6.617, 7.415], [0.49, 2.189, 15.079], [5.627, 5.581, 11.572], [9.398, 4.539, 7.193], [5.057, 4.369, 8.042], [8.849, 8.543, 6.037], [2.846, 0.21, 5.465], [0.414, 9.331, 11.984], [0.757, 1.27, 8.729], [10.086, 7.746, 5.316], [2.122, 8.178, 5.836], [1.127, 1.908, 12.23], [9.186, 6.37, 12.304], [7.41, 8.107, 5.404], [7.438, 3.297, 8.418], [5.292, 2.554, 9.784], [5.612, 6.641, 6.651], [4.873, 8.054, 9.653], [2.438, 8.408, 10.504], [5.364, 5.053, 6.611], [3.784, 6.4, 13.863], [4.739, 1.225, 10.445], [6.166, 9.104, 7.476], [8.04, 3.655, 6.941], [2.724, 3.819, 11.176], [9.988, 5.721, 9.25], [9.4, 7.31, 8.979], [9.86, 1.13, 7.925], [9.596, 9.519, 12.92], [3.133, 1.306, 10.592], [0.925, 2.559, 9.702], [2.357, 2.89, 5.418], [8.315, 8.812, 12.2], [8.078, 7.318, 11.616], [6.804, 4.389, 6.13], [1.998, 2.406, 10.954], [1.598, 4.3, 7.427], [4.221, 8.531, 12.365], [5.981, 8.136, 6.168], [3.601, 2.172, 13.57], [1.528, 5.65, 5.217], [3.759, 8.057, 13.851], [9.491, 1.085, 6.337], [6.066, 3.765, 9.153], [8.904, 10.156, 5.886], [3.611, 9.394, 7.663], [0.962, 7.053, 5.898], [9.639, 3.766, 13.096], [0.03, 8.202, 9.634], [8.12, 7.324, 9.99], [0.99, 0.012, 9.694], [6.323, 4.849, 10.328], [5.021, 1.435, 13.413], [3.881, 7.864, 10.917], [8.875, 8.168, 7.611], [4.966, 9.235, 8.554], [0.256, 5.11, 7.931], [4.126, 6.238, 11.157], [4.234, 1.399, 17.469], [3.306, 9.262, 6.064], [0.983, 9.124, 10.494], [5.171, 0.046, 9.454], [8.444, 2.309, 6.117], [2.081, 6.602, 24.6], [2.11, 0.318, 21.038], [2.077, 1.353, 24.603], [0.22, 6.147, 14.767], [5.579, 9.042, 24.658], [9.08, 0.212, 20.944], [3.826, 1.392, 22.648], [7.509, 9.614, 15.145], [9.08, 5.231, 23.128], [3.829, 2.646, 24.233], [0.33, 7.894, 24.23], [9.046, 4.232, 19.267], [7.328, 7.895, 24.23], [5.658, 1.272, 16.648], [0.482, 6.643, 20.54], [7.261, 0.309, 19.126], [7.328, 1.395, 22.648], [0.33, 2.644, 24.231], [0.353, 1.482, 20.455], [2.08, 9.043, 24.662], [2.25, 8.458, 14.244], [0.331, 4.116, 22.842], [0.325, 1.394, 22.646], [2.08, 3.794, 24.66], [9.078, 6.599, 24.6], [7.326, 6.645, 22.646], [4.588, 7.598, 18.763], [2.498, 2.813, 15.09], [5.578, 6.601, 24.6], [9.08, 3.79, 24.654], [0.313, 0.103, 18.985], [2.082, 10.481, 23.134], [1.259, 8.964, 18.407], [5.579, 1.352, 24.603], [5.579, 5.231, 23.129], [6.238, 3.851, 17.232], [9.018, 5.702, 20.887], [7.122, 6.75, 20.553], [3.769, 1.47, 20.509], [7.329, 9.368, 22.842], [5.579, 10.481, 23.133], [9.08, 9.039, 24.654], [5.58, 3.793, 24.657], [7.342, 1.646, 20.588], [3.827, 6.642, 22.643], [4.141, 4.02, 15.451], [2.115, 7.793, 19.878], [5.409, 2.701, 20.646], [7.536, 8.372, 19.494], [3.829, 4.116, 22.843], [3.829, 7.893, 24.23], [5.482, 7.972, 20.937], [0.463, 5.223, 19.126], [7.33, 2.646, 24.231], [5.704, 9.358, 19.354], [5.573, 4.078, 19.126], [3.829, 9.366, 22.844], [2.148, 5.536, 21.078], [2.11, 4.102, 18.67], [3.824, 6.709, 20.453], [9.081, 10.481, 23.131], [0.333, 9.367, 22.844], [2.08, 5.231, 23.13], [7.329, 4.117, 22.841], [5.494, 0.187, 21.013], [9.277, 2.797, 20.79], [7.392, 3.103, 19.261], [10.094, 8.156, 19.547], [1.515, 3.764, 16.815], [9.08, 1.349, 24.603], [0.328, 6.642, 22.646], [4.029, 2.761, 18.406], [9.269, 0.598, 13.111], [1.422, 6.09, 12.078], [7.204, 5.605, 16.718], [2.035, 2.691, 20.116], [5.518, 6.273, 16.349], [0.009, 5.428, 13.116], [8.934, 9.774, 17.42], [-0.209, 2.656, 18.469], [5.856, 9.952, 15.613], [4.131, 7.797, 16.961], [3.03, 1.373, 16.44], [2.681, 6.678, 16.435], [10.25, 2.112, 13.363], [9.069, 4.526, 17.175], [2.882, 9.089, 17.31], [5.581, 5.403, 20.898], [2.821, 5.077, 12.492], [9.934, 8.833, 14.367], [5.126, 5.219, 14.718], [10.09, 3.075, 16.693], [0.327, 8.202, 16.79], [8.924, 8.686, 15.936], [8.174, 7.099, 16.333], [6.815, 2.768, 15.784], [5.168, 4.642, 12.808], [1.818, 4.276, 13.761], [8.508, 2.259, 16.014], [5.643, 9.169, 17.28], [3.75, 5.185, 19.026], [5.419, 1.089, 11.89], [8.88, 9.694, 19.182], [6.255, 2.211, 14.149], [7.229, 5.612, 18.831], [1.33, 7.406, 15.452], [4.208, 0.368, 18.789], [4.866, 10.55, 14.21]]}, "run_times": ["melt and quench of 2 cells with the learned potential PET-MAD, 64 runs (180 atoms): 2,387 to 5,662 s each on 4 vCPUs (AMD EPYC, Intel Xeon).", "r²SCAN relaxation, 128 runs (180 atoms): 97 to 650 s each on 16 vCPUs (AMD EPYC, Intel Xeon).", "HSE06 single point, 4 runs (180 atoms): 464 to 600 s each on 16 vCPUs (AMD EPYC)."]}